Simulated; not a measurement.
{"fragment": "Mo(CH3NCH2)(N(CH3)2)3", "formula": "MoC8H23N4", "covered_by": "B*, 42 in the cell, or 24.0 a nm²", "face": "Mo(110)", "about": "Part of a network of reactions for the thermal atomic layer deposition of Mo on itself. The slab was cut from the crystal at rev-vdW-DF2's lattice (a = 3.149 Å), and is 6.7 Å thick, with its lowest 50% of atoms held. In rev-vdW-DF2's tests of this slab with Cl, CO and an adatom, a finer k-mesh than the energies' moved an energy of adsorption by up to 0.03 eV (1.5%), a wider cell (where the site was the same) by 0.02 eV (0.8%), and more held layers by 0.02 eV (0.9%), where the percentages are of those energies' mean size. ", "method": "Plane-wave PAW DFT in our DFT code. rev-vdW-DF2 made the structures and vibrations, from starts that learned potentials proposed, and r²SCAN+rVV10, optB88-vdW and RPBE are single points on those structures. optB88-vdW is close kin to rev-vdW-DF2, so their agreement shows little. RPBE has no dispersion, so it binds large fragments too weakly, to the slab and to each other. A star marks what is adsorbed. Energies are electronic, with no zero-point energy unless they say so. PET-MAD ran with D3 dispersion. The slab is Mo100, with its lowest 50 atoms held, in a cell of 1.75 nm² by 27.5 Å, with a dipole correction. Its k-mesh is 2×2 shifted for structures and 3×3 for energies, which are extrapolated from a Gaussian smearing of 0.2 eV. Each energy had a search for lower electronic states. rev-vdW-DF2's also tested for a magnet, and the other methods have spin only where it found one. In a bond or a structure the slab's atoms are marked (s) and the layer's (l), and z is from the slab's highest atom under the layer alone. Atoms count as bonded within 1.22 times the sum of their covalent radii plus 0.1 Å, and hollows of different stacking aren't told apart. Wavenumbers are with the slab held still, so by the reduced mass the stretch of a bond to one of its atoms is too low, by up to about half where that atom is much the lighter. The layer is held still too, so the stretch of a heavy atom's bond to one of its light atoms can be several times too low. The layer serves as the surface. Its atoms stay near their places in the lowest arrangement found in which all touch the slab, and none of the slab's moves by over about 1.8 Å. Each energy is taken against that layer alone. Whatever the equation names is added to the whole layer. Whether such a layer would form, or last at a process's temperature, isn't tested here.", "the_layer_alone_in_rev-vdW-DF2": {"copies_by_their_bonds": {"B to 3 Mo": 34, "B to 4 Mo": 5, "B to 1 Mo": 3}, "contacts_of_bonding_length_between_copies": {"B–B": 69}}, "known_errors": ["Against 9 binding energies of H, O and small molecules on Ru, Rh and Ir, derived from measurements, the mean absolute error was 0.33 eV (29% of the mean size) in rev-vdW-DF2, 0.49 (43%) in r²SCAN+rVV10, 0.33 (29%) in optB88-vdW and 0.29 (25%) in RPBE. In rev-vdW-DF2, all of them were too strong. RPBE's error is mostly that of NH₃ and two alkanes, which it binds too weakly or not at all. In rev-vdW-DF2, 7 differences between them of over 0.2 eV (0.61 on average) were 25% off, and 100% had the right sign. So rev-vdW-DF2 missed our pass mark (0.2 eV and 25%, with differences under 50% off and 85% right in sign). Trends between faces are barely tested. No measured case had a halogen, a precursor or a large ligand, or was on Mo or a compound.", "In all 26 whole reactions that were checked against tabulated enthalpies (of metal halides, carbonyls and RuO₄), all four methods put the way from the gaseous precursor to the film too far uphill, by a mean 1.6 to 1.9 eV a molecule (47% to 57% of the mean size). Their spread doesn't show this error, and how it's shared among the steps is unknown.", "That check is of clean faces. Among spectators only two values were checked, water's binding among O on Ru and CO's barrier to burning among O on Rh (with 0.44 of a layer, against the measured 0.5), and the mean absolute error was 0.18 eV (20% of the mean size) in rev-vdW-DF2, 0.33 (37%) in r²SCAN+rVV10, 0.18 (21%) in optB88-vdW and 0.27 (30%) in RPBE. These are too few for a pass.", "A lower arrangement may exist. A fragment that is no step's reactant has seldom had such a start.", "Of 161 random states and tops on covered faces, a search twice as long from another seed found one lower by over 0.1 eV for 29 (18%), by 1.12 eV at most, and only a higher one for 25. It found one for 1 of the 2 that had none.", "In 14 random cases with no spin in the narrower cells, VASP's r²SCAN+rVV10 gave the saddles' heights over their two ends within 0.008 eV of this program's on average (1.0% of their mean size), and 0.04 eV at worst."], "search": "The learned potential PET-MAD relaxed 112 starts, and then 96 changes to the lowest. Another learned potential relaxed the lowest again, with more starts. DFT relaxed 4 of the proposed structures.", "reaction": "Mo(solid) + 8 CH4(g) + 4 NH3(g) → Mo(CH3NCH2)(N(CH3)2)3* + 10.5 H2(g)", "its_energy_eV": {"covered": {"rev-vdW-DF2": 4.58, "r²SCAN+rVV10": 5.59, "optB88-vdW": 4.22, "RPBE": 9.6, "range": "5.38 eV, 90% of their mean size (1.37 eV without RPBE)", "signs": "agree"}, "clean": {"rev-vdW-DF2": 4.69, "r²SCAN+rVV10": 5.35, "optB88-vdW": 4.45, "RPBE": 9.92}}, "rise_from_the_clean_face_eV": {"rev-vdW-DF2": -0.11, "r²SCAN+rVV10": 0.24, "optB88-vdW": -0.23, "RPBE": -0.32, "range": "0.56 eV, 249% of their mean size (0.47 eV without RPBE)", "signs": "differ"}, "in_rev-vdW-DF2": {"bonded": "Mo to 6 B; C to 1 B; N to 1 B (×2)", "bonded_on_the_clean_face": "Mo to 4 Mo; C to 3 Mo; H to 1 Mo; N to 1 Mo (×3); C to 1 Mo", "bonds_to_the_slab_Å": {"Mo1–B(l)": [2.32, 2.34, 2.47, 2.48, 2.58, 2.65], "C2–B(l)": [1.59], "N23–B(l)": [1.51], "N32–B(l)": [1.55]}, "own_bonds_Å": {"Mo1–N5": 2.0, "C2–N5": 1.46, "N5–C6": 1.46, "Mo1–N14": 1.99, "C10–N14": 1.46, "N14–C15": 1.46, "Mo1–N23": 2.37, "C19–N23": 1.47, "N23–C24": 1.47, "Mo1–N32": 2.22, "C28–N32": 1.48, "N32–C33": 1.47}, "bader_charge_e": -0.67, "bader_charges_e": {"Mo1": 1.69, "C2": -0.23, "N5": -1.01, "C6": 0.33, "C10": 0.32, "N14": -1.01, "C15": 0.33, "C19": 0.3, "N23": -1.33, "C24": 0.32, "C28": 0.31, "N32": -1.31, "C33": 0.31}, "work_function_eV": {"the_layer_alone": 5.47, "with_it": 4.07}, "moment_of_the_cell_μB": 0.41, "structure_Å": "Mo1 0.00 0.00 3.23; C2 -2.93 0.30 3.97; H3 -3.59 -0.49 4.40; H4 -3.35 1.26 4.37; N5 -1.57 0.09 4.46; C6 -1.56 -0.18 5.89; H7 -2.35 -0.90 6.15; H8 -1.78 0.75 6.46; H9 -0.60 -0.57 6.23; C10 2.72 -0.53 4.61; H11 2.89 -1.10 3.69; H12 2.83 -1.20 5.48; H13 3.53 0.23 4.67; N14 1.43 0.14 4.61; C15 1.35 0.99 5.79; H16 1.36 0.37 6.70; H17 0.44 1.59 5.80; H18 2.23 1.66 5.85; C19 1.41 3.03 3.56; H20 1.49 3.99 3.00; H21 1.42 3.27 4.63; H22 2.27 2.40 3.30; N23 0.14 2.37 3.19; C24 -0.97 3.12 3.79; H25 -1.93 2.68 3.53; H26 -0.95 4.17 3.43; H27 -0.86 3.13 4.89; C28 -1.29 -2.77 4.10; H29 -1.39 -3.84 3.84; H30 -2.22 -2.27 3.81; H31 -1.13 -2.68 5.18; N32 -0.13 -2.21 3.38; C33 1.04 -3.03 3.72; H34 1.91 -2.72 3.14; H35 1.26 -2.95 4.79; H36 0.84 -4.08 3.47; B(l) 1.47 0.76 1.41; B(l) 0.04 1.82 1.79; B(l) 1.17 -0.97 1.15; B(l) -1.51 0.93 1.49; B(l) -0.35 -1.88 1.88; B(l) -1.79 -0.79 1.43; B(l) -3.00 0.26 2.38"}, "run_times": ["a search for a fragment's layers with the learned potential PET-MAD (142 atoms): 2,885 s on 16 vCPUs (AMD EPYC).", "anneals by molecular dynamics, and relaxations with a learned potential, and not DFT (142 atoms): 61 s on one shared H100.", "relaxations with a learned potential, and not DFT, 2 runs (142 to 178 atoms): 2 to 39 s each on one shared H100.", "rev-vdW-DF2 relaxation of a slab in our DFT code, 9 runs (142 to 178 atoms): 243 to 4,516 s each on 16 vCPUs (AMD EPYC, Intel Xeon).", "rev-vdW-DF2 single point on a slab in our DFT code, with a search for lower electronic states, 2 runs (142 atoms): 99 to 507 s each on 16 vCPUs (AMD EPYC).", "a search for a fragment's poses with the learned potential PET-MAD (178 atoms): 1,910 s on 16 vCPUs (AMD EPYC).", "a run of our DFT code that needed more memory, 2 runs (142 to 178 atoms): 368 to 1,230 s each on 16 vCPUs (AMD EPYC, Intel Xeon).", "rev-vdW-DF2 single point on a slab in our DFT code, with a search for lower electronic states, 3 runs (142 to 178 atoms): 498 to 698 s each on 32 vCPUs (Intel Xeon).", "r²SCAN+rVV10 single point on a slab in our DFT code, with a search for lower electronic states (142 atoms): 422 s on 16 vCPUs (AMD EPYC).", "optB88-vdW single point on a slab in our DFT code, with a search for lower electronic states (142 atoms): 166 s on 16 vCPUs (AMD EPYC).", "RPBE single point on a slab in our DFT code, with a search for lower electronic states (142 atoms): 144 s on 16 vCPUs (AMD EPYC).", "rev-vdW-DF2 force constants of an adsorbate by finite differences in our DFT code, 6 runs (178 atoms): 3,089 to 13,424 s each on 16 vCPUs (AMD EPYC, Intel Xeon).", "r²SCAN+rVV10 single point on a slab in our DFT code, with a search for lower electronic states (178 atoms): 487 s on 32 vCPUs (Intel Xeon).", "optB88-vdW single point on a slab in our DFT code, with a search for lower electronic states (178 atoms): 484 s on 32 vCPUs (Intel Xeon).", "RPBE single point on a slab in our DFT code, with a search for lower electronic states (178 atoms): 829 s on 32 vCPUs (Intel Xeon)."]}